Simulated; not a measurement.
{"formula": "YNb2O6", "space_group": "C2/m", "property": "Bader charges", "method": {"name": "r²SCAN, with Bader's analysis of the density", "program": "our DFT code", "known_error": "In our tests on over 100 crystals, our DFT code's and VASP's mean charges of an element differed by 0.01 e in the median, and by about 0.3 e at most, in perchlorates, where our DFT code's match a calculation with all the electrons."}, "notes": ["A Bader charge is not an oxidation state: in a salt it's usually smaller, and in an alloy it also counts how the atoms share the space.", "Our own script averages the atoms' charges, and gives any maximum of the density on a bond between two like atoms of a non-metal or metalloid to those atoms.", "Electrons between the atoms, as in an electride, count as an atom's unless the density has a maximum there.", "The remaining notes are on the crystal's structure and ground state.", "Without a U, r²SCAN can turn an insulating oxide or halide with moments into a metal.", "r²SCAN can give a metal moments that are too large, or that the real one lacks, and can choose the wrong order."], "values": {"mean_charges_e": {"Y": 2.33, "Nb": 2.66, "O": -1.28}, "mean_basin_volumes_Å3": {"Y": 12.9, "Nb": 10.1, "O": 14.9}}, "structure": {"cell": {"a": 10.153, "b": 3.832, "c": 7.079, "beta": 117.36}, "sites": [["Y", "2a", 0, 0, 0], ["Nb", "4i", 0.1795, 0, 0.6255], ["O", "4i", 0.022, 0, 0.6945], ["O", "4i", 0.2826, 0, 0.4106], ["O", "4i", 0.3519, 0, 0.8945]], "relaxed_in": "r²SCAN", "starting_structure": "a calculated one from the Alexandria database"}, "ground_state": {"method": "r²SCAN", "program": "our DFT code", "energy_above_hull_meV_per_atom": 98, "magnetic_order": "antiferromagnetic"}, "run_times": {"this_property": ["Our DFT code, r²SCAN single point with Bader charges (18 atoms, 480 k-points, spin-polarised): 63 s on 16 vCPUs (AMD EPYC)."]}}